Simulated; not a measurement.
{"property": "XPS core-level shifts at a defect", "host": "SiGe, ordered as zinc blende (the real alloy is random)", "formula": "SiGe", "space_group": "F-43m", "defect": "an interstitial F next to an interstitial O", "symbol": "F_i–O_i(-1)", "charge": -1, "series": ["Core-level shifts of F in SiGe, ordered as zinc blende (the real alloy is random)", "Core-level shifts of O in SiGe, ordered as zinc blende (the real alloy is random)", "Core-level shifts of the host's atoms around an interstitial guest next to an interstitial O in SiGe, ordered as zinc blende (the real alloy is random)"], "method": "Every value is calculated by DFT, and not measured, in the plane-wave PAW program VASP 6.6.1. The cell has 216 sites, on a lattice from r²SCAN in our DFT code, with one mean-value k-point, a cutoff of 410 eV, a finer grid for the density than usual and the PAW files F, Ge_GW, O and Si_GW. The start is the lowest state of this charge in an earlier search of many sites, shapes and spins, in r²SCAN and HSE06. Its relaxation is in the meta-GGA r²SCAN, as a closed shell. That state's bonds, charges and core levels are used to choose at most three atoms, within 5.5 Å of the defect. On that structure, r²SCAN, the screened hybrid HSE06 and the GGA PBEsol give each one's binding energy as the difference of two total energies (ΔSCF), without and with a whole core hole. Its electron leaves the cell, the valence electrons relax, and the atoms and the other core electrons are held. The hole has no spin, and there is no spin–orbit coupling. Such an energy holds a constant of the PAW file, so only its shift is given, from a reference in the same supercell. Our own code aligns each cell with the perfect one by its far atoms' core levels, and takes out the potential of a charged defect's images, as Kumagai and Oba's point charges (Phys. Rev. B 89, 195205) in the crystal's calculated static permittivity. Bader charges are from critic2, with the smooth valence density summed in the whole density's basins, so they can differ from all-electron ones. The warm-ups start from neutral atoms' density, which in a charged cell draws a harmless warning from VASP's mixer (BRMIX).", "definitions": "A positive shift is to a higher binding energy. It's that between two peaks of one sample, with one Fermi level, in the limit of few defects. A defect that moves the Fermi level also moves all the peaks together, which isn't counted. A charged defect's own potential is counted, with no screening by free carriers or by a nearby defect of the other sign. The initial-state part is from the Kohn–Sham core level in the ground state, and the screening part is the rest, which is negative where the electrons screen the hole better than at the reference. The final state is the one that an SCF with a closed shell reached, and there are no satellites, widths or intensities. Few atoms lie beside a dilute defect, so a shift doesn't show that its peak could be seen. A small v is a vacancy.", "lab_check": "This method missed its lab check, whose mark was a mean miss of 25%. On 36 shifts of a host's atom with one or two known bonds changed, r²SCAN's mean miss was 0.63 eV, or 56% of the measured shifts' mean size (59% in HSE06 and 52% in PBEsol). Of the 34 that were measured at 0.3 eV or more, it gave 33 the right sign and 1 almost no shift, but it gave the smaller shift of Si–H in silicon the wrong sign. All are lines of O, C, Si, Ge or As, so no metal's line was checked, and none was measured at a lone defect in a bulk crystal. They are of the same bond at a surface, at an interface or in a film, where its strain, screening and charge differ. Our shift was too large in 13 of the 14 where our defect was charged (mostly O–H), and too small in 15 of the 22 where it was neutral. On 6 shifts between two forms of a guest, mostly in heavily doped or implanted samples, r²SCAN's mean miss was 2.55 eV (89%), with every sign right. Most of that miss is from two shifts in SiO₂ between forms of opposite charge, which it made about 2.5 times too large.", "known_error": "In our tests in r²SCAN, a cell about twice as large moved 35 shifts at 16 charged defects by a mean 0.02 eV (1.5% of their mean size) and at most 0.08, and 12 shifts at 6 neutral ones by a mean 0.04 eV (6%) and at most 0.15, at a deep defect in silicon. A cutoff of 600 eV with harder PAW files for the light elements moved 20 shifts by a mean 0.01 eV (0.7%). Like atoms' core levels in the perfect cells differ by up to 0.04 eV, and mostly by under 0.01, so a shift of under 0.1 eV means little. Searching 61 defects again, with three times the random moves, found a lower state at 7 of their 183 stable charges (4%).", "notes": ["With one k-point, atoms that should be alike beside a deep defect in silicon can differ in their places and shifts, and the most shifted of them is the one given. This host's narrow gap probably gives it the same error.", "In our tests on a few gas molecules, the frozen core of this PAW file for Si made Si 2p shifts about 10% larger than all-electron ΔSCF's in PySCF with bonds to F or Cl, and about 20% with bonds to O."], "lines": [{"line": "F 1s", "atom": "F1", "which": "the defect's own F", "neighbours_in_r²SCAN": "1 Si at 1.78 Å", "against": "the line of F_i(-1) in the same crystal", "shift_eV": {"HSE06": 0.41, "PBEsol": 0.34}, "agreement_between_methods": "The three methods agree on the sign. They span 0.07 eV, or 18% of their mean size.", "parts_in_r²SCAN_eV": {"initial_state": 0.1, "screening": 0.3}, "alignment_and_images_included_in_r²SCAN_eV": 0.01, "reference_sites_in_r²SCAN": [{"neighbours": "1 Si at 1.85 Å", "Bader_charge_e": -0.93}]}, {"line": "O 1s", "atom": "O2", "which": "the defect's own O", "neighbours_in_r²SCAN": "1 Si at 1.63 Å and 1 Ge at 1.82 Å", "against": "the line of O_i(0) in the same crystal", "shift_eV": {"r²SCAN": -0.45, "HSE06": -0.45, "PBEsol": -0.39}, "agreement_between_methods": "The three methods agree on the sign. They span 0.06 eV, or 14% of their mean size.", "parts_in_r²SCAN_eV": {"initial_state": -0.4, "screening": -0.05}, "alignment_and_images_included_in_r²SCAN_eV": -0.17, "reference_sites_in_r²SCAN": [{"neighbours": "1 Si at 1.61 Å and 1 Ge at 1.80 Å"}]}, {"line": "Si 2p", "atom": "Si3", "which": "the Si whose bonds the defect changes most, or one of several such, which is on or near a site of its own, 1.6 Å from the nearest part of the defect", "neighbours_in_r²SCAN": "1 O at 1.63 Å, 1 F at 1.78 Å and 3 Ge at 2.38 to 2.49 Å", "against": "the line of Si in the perfect crystal", "agreement_between_methods": "The three methods agree on the sign. They span 0.08 eV, or 22% of their mean size.", "parts_in_r²SCAN_eV": {"initial_state": -0.05, "screening": 0.45}, "alignment_and_images_included_in_r²SCAN_eV": -0.16, "reference_sites_in_r²SCAN": [{"neighbours": "4 Ge at 2.40 Å", "Bader_charge_e": 0.35}]}], "structure_in_r²SCAN": {"shape": "One F lies between the sites, with 1 Si at 1.78 Å. One O lies between the sites, with 1 Si at 1.63 Å and 1 Ge at 1.82 Å. Those two atoms are 2.43 Å apart.", "largest_force_eV_per_Å": 0.03, "triplet_above_the_closed_shell_at_this_structure_and_k_point_eV": 1.08, "nearest_and_most_shifted_atoms": {"columns": "atom, x, y and z (Å from the defect's middle), and initial-state shift (eV; F 1s, Ge 2p, O 1s and Si 2p) from its own site in the perfect crystal, or for one of the defect's own atoms from its reference. The initial-state shifts of Ge are rough here, with the d shell frozen, which has moved them by up to 0.6 eV, or more than their size", "rows": ["F1 -0.372 -0.380 1.093 +0.10", "O2 0.372 0.380 -1.093 -0.40", "Si3 0.796 0.794 0.430 -0.05", "Ge4 -0.861 -0.861 -1.599 -0.40", "Si5 -1.996 -2.000 0.163 -0.24", "Ge6 2.234 2.227 -1.018 -0.80", "Si7 0.858 -1.955 2.948 -0.29", "Si8 -1.954 0.855 2.951 -0.29", "Ge9 2.334 -0.562 1.640 -0.66", "Ge10 -0.561 2.328 1.640 -0.66", "Ge11 -0.559 -3.345 1.561 -0.23", "Si12 -2.106 0.788 -2.749 -0.37", "Ge13 -3.340 -0.563 1.561 -0.22", "Si14 0.789 -2.105 -2.745 -0.36", "Ge15 -0.562 -0.567 4.318 -0.23", "Si16 0.858 3.531 -2.519 -0.27", "Si17 3.667 0.845 2.993 -0.29", "Si18 3.665 3.663 0.192 -0.45"]}, "references": {"F_i(-1)": "One F lies between the sites, with 1 Si at 1.85 Å.", "O_i(0)": "One O lies between the sites, with 1 Si at 1.61 Å and 1 Ge at 1.80 Å. Of the host's other atoms, these have drawn apart: Ge–Si from 2.40 to 3.29 Å."}, "primitive_cell_Å": ["2.7734 -2.7734 0.0000", "-2.7734 0.0000 -2.7734", "2.7734 2.7734 0.0000"], "supercell_matrix": [[3, 6, 3], [3, 0, 3], [3, 0, -3]], "nearest_image_Å": 16.6}, "run_times": ["r²SCAN relaxation in VASP, with core levels and a triplet's single point, 3 runs (217 to 218 atoms): 2,379 to 3,457 s each on 16 vCPUs (AMD EPYC).", "r²SCAN relaxation of the perfect cell in VASP, with core levels (216 atoms): 697 s on 16 vCPUs (AMD EPYC).", "r²SCAN single point in VASP, and its Bader charges in critic2, 4 runs (216 to 218 atoms): 859 to 3,479 s each on 16 vCPUs (AMD EPYC, Intel Xeon).", "r²SCAN single points without a core hole and with each, in VASP, from a semilocal warm-up, 5 runs (216 to 218 atoms): 925 to 3,867 s each on 16 vCPUs (AMD EPYC, Intel Xeon).", "HSE06 single point without a core hole, in VASP, from a semilocal warm-up, 5 runs (216 to 218 atoms): 1,631 to 5,709 s each on 16 vCPUs (AMD EPYC, Intel Xeon).", "HSE06 single point with a core hole, in VASP, from a semilocal warm-up, 7 runs (216 to 218 atoms): 1,538 to 2,597 s each on 16 vCPUs (AMD EPYC, Intel Xeon).", "PBEsol single points without a core hole and with each, in VASP, from a semilocal warm-up, 5 runs (216 to 218 atoms): 280 to 1,867 s each on 16 vCPUs (AMD EPYC, Intel Xeon).", "PBEsol single point without a core hole, in VASP, from a semilocal warm-up (216 atoms): 227 s on 16 vCPUs (Intel Xeon)."]}